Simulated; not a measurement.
{"formula": "Cu2MgSiSe4", "space_group": "Pmn2_1", "property": "band gap under pressure", "method": {"name": "r²SCAN, from cells of slightly less and more volume with the shape and atoms relaxed, at 0 K", "program": "dft", "known_error": "In our tests of r²SCAN on nine mostly stiff crystals without moments, the gap's dE/d ln V was on average 1.0 eV from the measured one and its dE/dP 7 meV per GPa, though a soft crystal's error per GPa can be many times that."}, "notes": ["The remaining notes are on the crystal's structure and ground state.", "r²SCAN puts Cu's and Ag's filled d levels too high, so such a compound's gap is typically 0.6 to 1.1 eV too narrow, and can close."], "structure": {"cell": {"a": 7.955, "b": 6.782, "c": 6.514}, "sites": [["Cu", "4b", 0.2475, 0.1769, 0], ["Mg", "2a", 0, 0.3461, 0.4891], ["Si", "2a", 0, 0.6764, 0.9915], ["Se", "2a", 0, 0.3532, 0.887], ["Se", "2a", 0, 0.6966, 0.3441], ["Se", "4b", 0.2315, 0.8408, 0.8679]], "relaxed_in": "r²SCAN", "starting_structure": "a measured one from the Crystallography Open Database"}, "values": {"gap_slope_with_pressure_meV_per_GPa": 72.1, "gap_slope_with_log_volume_eV": -4.7, "least_direct_gap_slope_with_log_volume_eV": -4.7, "hydrostatic_bulk_modulus_GPa": 65.3}, "ground_state": {"method": "r²SCAN", "program": "dft", "energy_above_hull_meV_per_atom": 14, "band_gap_eV": 1.34, "magnetic_order": "none"}, "notes_on_the_results": {"notes": ["With 2% less and more volume (steps of 0.02 in ln V), and the shape and atoms relaxed, the pressure changes by +1.36 and −1.25 GPa, which is a bulk modulus of 65.3 GPa. Each 1% of volume changes a by 0.34%, b by 0.37% and c by 0.30%.", "The r²SCAN gap changes by +95 meV when squeezed and by −93 meV when stretched, so dE/d ln V is −4.70 eV and dE/dP is 72.1 meV per GPa.", "The gap stays direct, so the least direct gap has nearly the same slope."]}, "run_times": {"this_property": ["r²SCAN relaxation in a fixed cell, 6 runs (16 atoms, 120 k-points): from 30 s (2 steps) to 61 s (5 steps) on 16 vCPUs (AMD EPYC), summing to 5.0 min.", "r²SCAN single point with band energies, 3 runs (16 atoms, 36 k-points, bands at 46 k-points): 16 to 21 s each on 16 vCPUs (AMD EPYC), summing to 53 s.", "Together these used 94 vCPU-minutes."]}}